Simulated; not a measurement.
{"formula": "Hf7TiO16", "space_group": "P-1", "property": "lattice thermal conductivity", "of": {"temperature_K": 300}, "method": {"name": "the phonons' Boltzmann equation with three-phonon, four-phonon and isotope scattering, and wave-like tunnelling between branches, on forces from r²SCAN", "program": "The DFT code, phono3py 4.13 and FourPhonon 1.3, with our own scripts for the force constants", "known_error": "In our test of r²SCAN near 300 K on 44 crystals that are bonded in three dimensions, it lay typically 13% above single crystals' measured values and 50% above polycrystals', and one in ten was off by a factor of 2."}, "notes": ["The conductivity is the ordered model's. Scattering by disorder is left out, so the disordered alloy's may be several times lower, above all where it mixes unlike masses.", "The conductivity is a mean over directions, for the perfect lattice as it is at 0 K, whether or not that survives to this temperature.", "The force constants were fitted to the forces in 142 randomly displaced supercells, with Born charges found by perturbation theory with r²SCAN.", "The strongest bonds set the cubic forces' share, which says little of a loosely held atom.", "The carriers' medians are weighted by the heat that each mode carries, and that of the free path needn't be the product of the other two. These medians follow whichever modes still carry the heat, so more scattering can raise them.", "Branches are counted from the lowest at each wavevector.", "The phonons' mesh has 75 wavevectors, and a listed mode's share of the heat is that of all its equivalent wavevectors together. The modes nearest Γ also stand for the longer waves that the mesh misses, so their shares, and those of the lowest frequencies, depend on the mesh.", "Tunnelling between branches is in the conductivity, and is left out of the shares of the heat and of the medians.", "This cell is nearly made up of copies of a smaller one, whose branches it folds together, so tunnelling's share isn't settled. In our test, on structures that a learned potential relaxed and with its forces, practically pure MgO, Si and AlN in cells of 16 to 64 atoms got 11 to 25% less conductivity than in their own cells, and up to 22% of it counted as tunnelling, against under 1%.", "An element's sites are numbered in the order in which the structure lists them.", "Wavevectors q are in the reciprocal axes of the conventional cell.", "The values leave out spin–orbit coupling.", "The remaining notes are on the crystal's structure and ground state.", "In a wide-gap oxide of Ti, V, Nb, Ta, Mo or W, the gap in r²SCAN is typically 0 to 15% below the measured edge of absorption, by our tests."], "structure": {"cell": {"a": 8.411, "b": 8.476, "c": 9.424, "alpha": 111.07, "beta": 107.69, "gamma": 104.98}, "sites": [["Hf", "2i", 0.1209, 0.3688, 0.0363], ["Hf", "2i", 0.124, 0.8671, 0.5358], ["Hf", "2i", 0.1643, 0.1606, 0.2839], ["Hf", "2i", 0.3313, 0.8396, 0.2135], ["Hf", "2i", 0.3337, 0.3446, 0.7198], ["Hf", "2i", 0.3742, 0.1289, 0.9658], ["Hf", "2i", 0.3745, 0.6322, 0.4668], ["Ti", "2i", 0.1717, 0.6536, 0.778], ["O", "2i", 0.0878, 0.8821, 0.1413], ["O", "2i", 0.0891, 0.3914, 0.6436], ["O", "2i", 0.0993, 0.3963, 0.266], ["O", "2i", 0.1119, 0.9006, 0.7664], ["O", "2i", 0.1325, 0.0999, 0.4898], ["O", "2i", 0.1333, 0.595, 0.9847], ["O", "2i", 0.2387, 0.6975, 0.6185], ["O", "2i", 0.244, 0.2041, 0.1148], ["O", "2i", 0.2573, 0.7997, 0.391], ["O", "2i", 0.2608, 0.303, 0.8926], ["O", "2i", 0.3617, 0.8979, 0.0081], ["O", "2i", 0.3671, 0.4058, 0.5154], ["O", "2i", 0.3897, 0.1007, 0.7346], ["O", "2i", 0.3894, 0.6017, 0.2362], ["O", "2i", 0.4049, 0.6212, 0.8593], ["O", "2i", 0.4131, 0.1202, 0.3599]], "relaxed_in": "r²SCAN", "starting_structure": "an ordered model of a disordered alloy, made by putting other elements into a structure from the Materials Project or the Crystallography Open Database and relaxing it with the learned potential PET-OMat"}, "values": {"conductivity_W_per_m_K": 5.6, "conductivity_by_axis_W_per_m_K": {"a": 6.1, "b": 5.4, "c": 5.2}, "principal_conductivities_W_per_m_K": [5.0, 5.6, 6.3], "isotopically_pure_conductivity_W_per_m_K": 5.6, "conductivity_in_100_nm_grains_W_per_m_K": 4.1, "conductivity_by_axis_within_one_100_nm_grain_W_per_m_K": {"a": 4.3, "b": 4.0, "c": 3.8}, "frequency_below_which_heat_is_carried_in_100_nm_grains_cm-1": {"50%": 71, "90%": 231}, "percent_of_heat_by_the_lowest_three_branches_in_100_nm_grains": 57, "lattice_thermal_diffusivity_mm2_per_s": 2.0, "isochoric_heat_capacity_MJ_per_m3_K": 2.75, "heat_carriers": {"median_free_path_nm": 43, "median_speed_km_per_s": 3.0, "median_lifetime_ps": 12, "percent_of_heat_capacity_that_carries_half_the_heat": 0.66}, "frequency_below_which_heat_is_carried_cm-1": {"50%": 58, "90%": 173}, "percent_of_heat_by_frequency_cm-1": {"0 to 50": 33, "50 to 100": 47, "100 to 150": 8, "150 to 200": 5, "200 to 250": 1, "250 to 300": 1, "300 to 350": 1, "350 to 400": 1, "over 400": 4}, "percent_of_heat_by_branch": {"1": 25, "2": 27, "3": 17, "4": 4, "5": 2, "6": 2, "7 to 144": 23}, "modes_that_carry_the_most_heat": [{"branch": 2, "at": "q = (1/5, −1/5, 0)", "equivalent_wavevectors": 2, "frequency_cm-1": 33, "speed_km_per_s": 3.5, "lifetime_ps": 51, "percent_of_heat": 4.2}, {"branch": 3, "at": "q = (1/5, 0, 0)", "equivalent_wavevectors": 2, "frequency_cm-1": 56, "speed_km_per_s": 5.9, "lifetime_ps": 17, "percent_of_heat": 4.0}, {"branch": 2, "at": "q = (1/5, 0, 0)", "equivalent_wavevectors": 2, "frequency_cm-1": 32, "speed_km_per_s": 3.7, "lifetime_ps": 40, "percent_of_heat": 3.5}, {"branch": 1, "at": "q = (0, 1/5, 0)", "equivalent_wavevectors": 2, "frequency_cm-1": 27, "speed_km_per_s": 3.0, "lifetime_ps": 53, "percent_of_heat": 3.2}, {"branch": 1, "at": "q = (0, 0, 1/3)", "equivalent_wavevectors": 2, "frequency_cm-1": 47, "speed_km_per_s": 3.2, "lifetime_ps": 32, "percent_of_heat": 2.7}, {"branch": 3, "at": "q = (0, 1/5, 0)", "equivalent_wavevectors": 2, "frequency_cm-1": 59, "speed_km_per_s": 6.1, "lifetime_ps": 10, "percent_of_heat": 2.5}, {"branch": 2, "at": "q = (1/5, 0, −1/3)", "equivalent_wavevectors": 2, "frequency_cm-1": 44, "speed_km_per_s": 3.2, "lifetime_ps": 26, "percent_of_heat": 2.5}, {"branch": 3, "at": "q = (1/5, 0, −1/3)", "equivalent_wavevectors": 2, "frequency_cm-1": 78, "speed_km_per_s": 5.3, "lifetime_ps": 9.1, "percent_of_heat": 2.4}], "heat_capacity_weighted_anharmonic_linewidth_percent_of_frequency": 1.8, "cubic_forces_at_classical_thermal_displacements_percent_of_harmonic": 12, "four_phonon_percent_of_heat_carrying_phonons_scattering": 5, "tunnelling_percent_of_conductivity": null}, "ground_state": {"method": "r²SCAN", "program": "dft", "energy_above_hull_meV_per_atom": 16, "magnetic_order": "none"}, "notes_on_the_results": {"notes": ["The direction of the lowest principal value lies 31° from c.", "The conductivity would be 4% higher without four-phonon scattering, and unchanged in the relaxation-time approximation.", "Our own correction for the longest sound waves, which phono3py's mesh samples poorly, gives 17% of the conductivity.", "The grains' walls are taken to scatter every phonon. The conductivity in grains includes 0.87 W/(m K) of tunnelling, which was calculated again with the walls' scattering added to the modes' widths. The values by axis within one grain include tunnelling.", "Tunnelling isn't calculated again for the mean values without four-phonon scattering and with one isotope of each element, but is held at 0.87 W/(m K).", "By the fitted force constants, the lowest optical mode at Γ is 84 cm⁻¹, with 88% of its kinetic energy on Hf (18% on Hf5 and 18% on Hf2); and the lowest mode of the waves that double the cell, at q = (1/2, 0, 1/2), is 63 cm⁻¹, with 87% of its kinetic energy on Hf (25% on Hf7 and 24% on Hf1) and 13% on O. A mode can be low because its atoms are heavy, so these shares needn't show which atom is held most loosely.", "A separate calculation of its harmonic spectrum, by frozen waves, found no imaginary mode at its own wavevectors."]}, "run_times": {"this_property": ["Drawing of randomly displaced supercells: 15 s on 4 vCPUs (Intel Xeon).", "r²SCAN single point, 105 runs: from 43 s (144 atoms, 2 k-points) to 11 min (192 atoms, 4 k-points) on 4 vCPUs, summing to 5.5 h.", "r²SCAN single point, 28 runs: from 3 s (240 atoms, 2 k-points) to 5 s (240 atoms, 4 k-points) on one H100 GPU, summing to 2.0 min.", "r²SCAN single point, 13 runs: from 22 s (192 atoms, 2 k-points) to 5.8 min (240 atoms, 4 k-points) on 16 vCPUs, summing to 27 min.", "r²SCAN DFPT permittivity and Born charges with their ground state (48 atoms, 3×3×3 k-mesh, further k-points of its own for the field's response): 61 s on 16 vCPUs (AMD EPYC).", "phono3py and FourPhonon, phonon Boltzmann transport with three-phonon scattering and randomly sampled four-phonon processes, after a fit of force constants to given forces (48 atoms, 75 three-phonon q-points): 1.9 h on 16 vCPUs (AMD EPYC).", "Together these used 60 vCPU-hours and 2.0 min of an H100."]}}